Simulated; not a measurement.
{"formula": "Sr2NbN3", "space_group": "C2/c", "property": "point defect", "of": {"defect": "Nb on Sr's site", "site": ["Sr", "8f", 0.2301, 0.1157, 0.4227]}, "method": {"name": "HSE06 supercell at one k-point, with the atoms held where r²SCAN left them after a search in PBEsol, and corrected for its size", "program": "VASP 6.6.1, with our DFT code for the band gap and the permittivities, and pydefect 0.10.1 for the correction"}, "notes": ["Where Nb has a partly filled d or f shell, its levels are less sure, since its structures and spins come from semilocal functionals, and a hybrid too can misplace such a shell.", "Each charge's spin was chosen at a k-point that splits degenerate levels, and in PBEsol unless another came close there, so a higher one may be the true one. Only the nearest neighbours are listed, so longer bonds may be left out.", "The remaining notes are on the crystal's structure and ground state.", "The gap in r²SCAN is typically 20 to 30% too narrow, by our tests."], "caution": "Some of these results are doubtful; see the notes after them.", "values": {"host_band_gap_eV": 3.36, "stable_charges": [3, 2, 1, 0, -1], "transition_levels": [{"charges": "+3/+2", "above_valence_band_eV": 2.12, "below_conduction_band_eV": 1.24}, {"charges": "+2/+1", "above_valence_band_eV": 2.4, "below_conduction_band_eV": 0.96}, {"charges": "+1/0", "above_valence_band_eV": 2.69, "below_conduction_band_eV": 0.67}, {"charges": "0/-1", "above_valence_band_eV": 2.92, "below_conduction_band_eV": 0.44}]}, "structure": {"cell": {"a": 6.022, "b": 11.237, "c": 12.567, "beta": 92.53}, "sites": [["Sr", "8f", 0.2301, 0.1157, 0.4227], ["Sr", "8f", 0.2414, 0.2017, 0.8578], ["Nb", "8f", 0.2333, 0.4987, 0.3368], ["N", "4e", 0, 0.5874, 0.25], ["N", "4e", 0, 0.998, 0.25], ["N", "8f", 0.1669, 0.338, 0.3749], ["N", "8f", 0.2097, 0.0929, 0.0406]], "relaxed_in": "r²SCAN", "starting_structure": "a calculated one from the Materials Project"}, "ground_state": {"method": "r²SCAN", "program": "our DFT code", "energy_above_hull_meV_per_atom": 0, "magnetic_order": "none"}, "notes_on_the_results": {"notes": ["Charges from +3 to −1 were calculated, in a supercell of 72 atoms whose images lie 10.6 Å apart. There, at one mean-value k-point, away from Γ, VASP relaxed 22 defect structures with PBEsol, and then, with r²SCAN, the best at each charge that the defect held. A relaxation stops, often at its first step in the second functional, once it is predicted to gain under 4 meV more in the first or 8 meV in the second, and that gain is counted. One that runs out of steps may have up to 50 meV left. The size correction (after Kumagai and Oba) uses a static permittivity of 13.2 to 16.3 by axis. Of two sites it is on the one that is lowest at a charge of +3, by 0.88 eV in PBEsol. Its other charges were started only there, and on another site its levels may differ.", "VASP then ran HSE06 on six of the defect's structures and on the perfect cell, with the atoms held. Those are the states that were stable in r²SCAN or might become so, with any other spin that lay lowest in PBEsol but that neither of the two could hold, and the hybrid hasn't tested any other charge. The valence-band top is the perfect cell's highest level, moved by r²SCAN's step from its k-point to the true top, and the gap of 3.4 eV is HSE06's by our DFT code.", "As the Fermi level rises through the gap, the defect's charge goes from +3 to +2, then +1, then 0, then −1. (+3/+2) lies 2.12 eV above the valence-band top and 1.24 eV below the conduction-band bottom. (+2/+1) lies 2.40 eV above the valence-band top and 0.96 eV below the conduction-band bottom. (+1/0) lies 2.69 eV above the valence-band top and 0.67 eV below the conduction-band bottom. (0/−1) lies 2.92 eV above the valence-band top and 0.44 eV below the conduction-band bottom.", "Counting from the valence-band top, the study from r²SCAN's energies, in the same gap, has (+3/+2) at 2.08 eV; (+2/+1) unsettled at 2.37 eV; (+1/0) at 2.67 eV; (0/−1) at 3.02 eV. That study's energy at a charge of +2 isn't plain r²SCAN's, whose self-interaction tends to spread a carrier. The trapped electron's energy is taken from its orbital, as calculated in the same structure without that carrier. Not all of that study's levels are settled.", "At a charge of +3, it has 4 N at 1.96 to 2.07 Å, where Sr had 6 N at 2.59 to 2.85 Å (of which 2 N are now 3.16 to 3.64 Å away), and lies 0.4 Å off the site, and one N atom has moved 1.1 Å towards the defect's site. At a charge of +2, with one unpaired electron and 61% of the atoms' spin on one Nb, it has 4 N at 1.99 to 2.17 Å, where Sr had 6 N at 2.59 to 2.85 Å (of which 2 N are now 3.02 to 3.57 Å away), and lies 0.4 Å off the site, and one N atom has moved 1.0 Å towards the defect's site. At a charge of +1, with two unpaired electrons and 65% of the atoms' spin on four Nb, it has 4 N at 1.99 to 2.03 Å, where Sr had 6 N at 2.59 to 2.85 Å (of which 2 N are now 3.15 to 3.52 Å away), and lies 0.4 Å off the site, and one N atom has moved 1.2 Å towards the defect's site. At a charge of 0, with three unpaired electrons and 36% of the atoms' spin on one Nb, it has 4 N at 2.07 Å, where Sr had 6 N at 2.59 to 2.85 Å (of which 2 N are now 3.06 to 3.46 Å away), and lies 0.4 Å off the site, and one N atom has moved 1.1 Å towards the defect's site. At a charge of −1, it has 4 N at 2.05 to 2.64 Å, where Sr had 6 N at 2.59 to 2.85 Å (of which 2 N are now 3.17 to 3.77 Å away), and lies 0.8 Å off the site.", "At a charge of +1, HSE06 leaves a force of 0.8 eV/Å, net of any in the perfect cell, on an atom, so that state might gain up to some tenths of an eV by relaxing. With self-interaction taken out, the study in r²SCAN traps an electron 1.28 eV from the conduction-band bottom, at a charge of +2. Methods can differ by half an eV or more on such a carrier, even on one structure.", "The charge 0 is stable by only 0.11 eV, which is within this method's error, so it may not be stable at all. In the study in r²SCAN, the last electron at a charge of −1 is bound hardly more deeply, if at all, than one that traps itself in the perfect crystal, which gains perhaps 0.20 eV with its self-interaction avoided. So it may belong or pass to the host, and that charge may not be stable. HSE06 often makes so wide a gap too narrow, by a few tenths of an eV or, in the widest, by over 2 eV, so levels may lie further from one edge or both than is given, and one just inside the true gap may be missed.", "The remaining notes are on the crystal's structure and ground state.", "Learned potentials relaxed some other structures of this formula and put them higher, and DFT didn't calculate them, so one may still be lower."], "on_the_method": {"known_error": "This sort of defect wasn't checked systematically, but donors' levels deeper than 0.1 eV were 0.3 eV from measured ones on average, and anion vacancies' 0.5 eV."}}, "run_times": {"this_property": ["Our DFT code, r²SCAN single point (24 atoms, 24 k-points): 12 s on 4 vCPUs (AMD EPYC).", "Our DFT code, HSE06 single point with band energies (24 atoms, 24 k-points, bands at 6 k-points): 3.8 min on 16 vCPUs (AMD EPYC).", "Our DFT code, r²SCAN single point with band energies (24 atoms, 50 k-points, bands at 4 k-points): 10 s on 16 vCPUs (AMD EPYC).", "Our DFT code, r²SCAN DFPT Γ-point phonons, permittivity and Born charges with their ground state (24 atoms, 40 k-points, further k-points of its own for the field's response): 2.0 min on 16 vCPUs (AMD EPYC).", "pydefect, finite-size charge corrections, 36 runs: 2 to 7 s each on 4 vCPUs (AMD EPYC), summing to 1.9 min.", "Its runs, timed or not, include those on the perfect crystal, and the semilocal search for the defect's structures."]}}